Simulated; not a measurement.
{"formula": "RhPt2Zn5", "space_group": "I4/mmm", "property": "orbital make-up of the electronic states", "method": {"name": "r²SCAN, with Löwdin's projections of the states", "program": "our DFT code", "known_error": "In our tests on 61 crystals, our DFT code and VASP agreed within 0.05 eV on a centre and 1 point on a share nine times in ten, but another choice of orbitals often changes a share by 10 to 60% of itself, and typically moves a centre by 0.1 eV, or by 0.3 for an early metal's d and 0.7 for a metal's p."}, "notes": ["Our DFT code projects the states on free atoms' orbitals, made orthogonal by Löwdin's method, and our own script averages over energy, so counts and shares are approximate.", "A shell's centre is the mean energy of the middle 80% of its filled states, over all its element's atoms, and its marks are the means around their 10% and 90% points. Its count includes its share of the bonds, so a formally empty shell has one too.", "In our tests against measurement (in arXiv:1505.05245 and arXiv:2007.11150), r²SCAN put the d states of Zn and Cd 1.6 to 3.2 eV too high.", "Energies are from the Fermi level, and states are counted down to −12 eV, or −17 for Zn 3d. A shell may have gaps between its marks, so its centre is a mean and needn't be a level. Weight in a distant band can pull a mark far out, and the centre too.", "Densities of states are of both spins, and are converged to about 5%, except beside narrow peaks and in dips. Those at the Fermi level are averaged over about 0.1 eV, so beside a steep edge they take in its tail.", "These states are calculated without spin–orbit coupling, which would split Pt 5d."], "caution": "Some of these results are doubtful; see the notes after them.", "values": {"filled_shells": {"Rh 4d": {"electrons_per_atom": 8.9, "centre_eV": -2.31, "lower_mark_eV": -4.6, "upper_mark_eV": -1.0}, "Pt 5d": {"electrons_per_atom": 9.3, "centre_eV": -3.48, "lower_mark_eV": -6.3, "upper_mark_eV": -1.5}, "Zn 3d": {"electrons_per_atom": 10.0, "centre_eV": -7.52, "lower_mark_eV": -8.1, "upper_mark_eV": -6.7}}, "states_at_the_fermi_level_per_eV_per_atom": 0.24, "mean_states_per_eV_per_atom_in_ranges_from_the_fermi_level": {"−1.5 to 0 eV": 0.46, "−0.3 to 0 eV": 0.31, "0 to 0.3 eV": 0.21, "0 to 1.5 eV": 0.26}, "shares_at_the_fermi_level_percent": {"Rh 4d": 20, "Pt 5d": 17, "Zn 3d": 2, "the rest": 61}, "states_at_the_fermi_level_per_eV_per_atom_of_its_element": {"Rh 4d": 0.39, "Pt 5d": 0.16, "Zn 3d": 0.008}}, "structure": {"cell": {"a": 3.904, "c": 14.607}, "sites": [["Rh", "2a", 0, 0, 0], ["Pt", "4e", 0, 0, 0.2472], ["Zn", "2b", 0, 0, 0.5], ["Zn", "8g", 0, 0.5, 0.1259]], "relaxed_in": "r²SCAN", "starting_structure": "a calculated one from the Alexandria database"}, "ground_state": {"method": "r²SCAN", "program": "our DFT code", "energy_above_hull_meV_per_atom": 34, "magnetic_order": "none"}, "notes_on_the_results": {"notes": ["Within 1.5 eV of the Fermi level the density of states, per eV and atom and averaged over about 0.1 eV, is highest (0.99) at the lower end of that range. Within 1.5 eV of the Fermi level it is lowest (0.18) at +0.55 eV.", "The rest of the states lies in shells that aren't named, such as most elements' outer s, or in no orbital, as between the atoms. At the Fermi level it is so large that the named shells are a poor description. Most metals' empty p shells aren't projected on, so their neighbours' counts and shares take in part of that weight."]}, "run_times": {"this_property": ["Our DFT code, r²SCAN single point with density of states (8 atoms, 10×10×10 k-mesh, 17×17×17 k-mesh for the density of states): 22 s on 16 vCPUs (Intel Xeon)."]}}